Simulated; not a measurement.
{"formula": "Ba2Ag5Al3", "space_group": "Ibam", "property": "Bader charges", "method": {"name": "r²SCAN, with Bader's analysis of the density", "program": "our DFT code", "known_error": "In our tests on over 100 crystals, our DFT code's and VASP's mean charges of an element differed by 0.01 e in the median, and by about 0.3 e at most, in perchlorates, where our DFT code's match a calculation with all the electrons."}, "notes": ["Sites are numbered by element in the order of the structure's list, and are given only where an element's atoms differ by 0.05 e or more.", "A Bader charge is not an oxidation state: in a salt it's usually smaller, and in an alloy it also counts how the atoms share the space.", "Our own script averages the atoms' charges, and gives any maximum of the density on a bond between two like atoms of a non-metal or metalloid to those atoms.", "Electrons between the atoms, as in an electride, count as an atom's unless the density has a maximum there."], "structure": {"cell": {"a": 11.085, "b": 13.032, "c": 6.598}, "sites": [["Ba", "8j", 0.2327, 0.1326, 0], ["Ag", "4a", 0, 0, 0.25], ["Ag", "8g", 0, 0.276, 0.25], ["Ag", "8j", 0.1561, 0.3978, 0], ["Al", "4b", 0.5, 0, 0.25], ["Al", "8j", 0.1, 0.8639, 0]], "relaxed_in": "r²SCAN", "starting_structure": "a calculated one from the Alexandria database"}, "values": {"mean_charges_e": {"Ba": 1.26, "Ag": -0.94, "Al": 0.73}, "charges_of_unlike_sites_e": {"Ag1": -1.21, "Ag2": -0.75, "Ag3": -1.0}, "mean_basin_volumes_Å3": {"Ba": 26.7, "Ag": 27.1, "Al": 16.5}}, "ground_state": {"method": "r²SCAN", "program": "our DFT code", "energy_above_hull_meV_per_atom": 98, "magnetic_order": "none"}, "run_times": {"this_property": ["Our DFT code, r²SCAN single point with Bader charges (20 atoms, 256 k-points): 45 s on 16 vCPUs (Intel Xeon)."]}}